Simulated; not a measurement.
{"material": "amorphous SiO₂/largely crystalline HfO₂ with an oxide layer of 50% La and 50% Sm", "family": "dipole layers between amorphous silica and largely crystalline hafnia", "design": {"dopant": "La", "codopant": "Sm", "share": 50}, "added_cations_1e14_per_cm2": {"La": 3.63, "Sm": 3.63}, "method": "Learned potentials made this structure. NEP89 quenched the two films, and PET-MAD relaxed them, and then, with every mass set to 25 u, melted the middle of the stack at 5000 K, held it at 3200 K for 4.5 ps, cooled it to 1400 K in 9 ps and then to 100 K, and relaxed it. r²SCAN in our DFT code at 500 eV (PAW, Γ point, dipole correction) then relaxed it for up to 12 steps, towards 0.12 eV/Å. Atoms tagged 0 stayed where the potentials put them, and those tagged 2 moved as one body. The undoped stacks' and crystalline oxides' values were calculated beforehand in our DFT code, with the same PAW files. A threshold shift is the vacuum step of a blank, which is the same stack with a layer of HfO₂, less this stack's. The learned potential is poor for open 4f shells, so it melted Y in place of Sm, and only the DFT relaxation tells the two apart. There Sm is trivalent, with its 4f electrons held in the core, so their levels are left out of the gap.", "check_against_measurements": "This method missed its check: for six elements, differences between mean shifts were 0.32 V off, where 0.25 was allowed and predicting no change gives 0.44. That supports a large change's direction, and not its size. The other quantities are unchecked. No measured shift was compared for Sm.", "limits": "There is no silicon channel, gate metal or fixed charge, and the layer was put at the interface by hand. The potentials have no explicit long-range electrostatics. PET-MAD's energies favour large dipoles more than r²SCAN's do, so it probably exaggerates differences between layers. The slab's free faces can set its gap. The melt's height is fixed by an assumed volume for each oxide, which the added thickness mostly repeats.", "note": "This is one small glass. Its step scatters from glass to glass by 0.6 to 1.2 V, depending on the layer, so only the mean of many is a prediction. A state's shares are as our DFT code divides it among the atoms, and another division would give other shares.", "caution": "Some of these results are doubtful; see the notes after them.", "zero_of_the_shifts": "The blank only adds HfO₂ to HfO₂, which should shift nothing, yet its vacuum step lies 0.26 ± 0.05 V from that of the stack with no layer, for an unknown cause. So the zero of these shifts is unsure by about that much, and those from the blank were mostly more negative than the measured ones.", "threshold_shift_of_all_cells_V": {"mean": -0.546, "standard_error": 0.072, "cells": 128, "mean_from_the_stack_with_no_layer": -0.282}, "r2SCAN": {"vacuum_step_hafnia_less_silica_eV": -0.654, "slab_gap_eV": 4.042, "highest_filled_state_shares": {"O": 0.94, "Si": 0.0, "Hf": 0.05, "Sm": 0.0, "La": 0.0}, "lowest_empty_state_shares": {"O": 0.5, "Si": 0.01, "Hf": 0.41, "Sm": 0.06, "La": 0.03}, "threshold_shift_V": -0.23, "largest_force_left_eV_per_angstrom": 0.086, "dopants": {"La": {"effective_coordination_number": 5.07, "oxygen_bond_angstrom": 2.426, "share_of_its_oxygens_on_Si": 0.26, "share_of_its_oxygens_on_Hf": 0.68}, "Sm": {"effective_coordination_number": 5.44, "oxygen_bond_angstrom": 2.329, "share_of_its_oxygens_on_Si": 0.4, "share_of_its_oxygens_on_Hf": 0.6}}, "Si_O_Si_bridges": 43, "oxygens_on_one_Si": 10, "O_O_bonds": 0}, "structure_from_the_learned_potentials": {"cell_angstrom": [10.5, 10.5, 29.0], "elements": "O Si O O O O Si O O O Si O O Si O O Si Si Si O O Si O O O Si Si O Si O O O Si O O Si Si O O Si O Si O Si O O O O Si Si O O Si O O Si O O Si O O O O O O O Si O O O Si O O O Hf O O O O O Hf O O Hf O O Hf O O O Hf O O O Hf O O O Hf O Hf O O O O O O O O O O O Hf O O Hf Hf Hf O O Hf O O Hf Hf Hf Hf Hf Hf Hf O O O Hf Hf Hf O O O O O O Hf O O Sm La La O La O Sm O O O O O O La Sm O O Sm O", "tags": "01001000101100110111010010110011010010011000100000010010000101110110111111221222111211221221211221211122211212222211212222212122211111112111121211111111111111111111", "positions_angstrom": [[7.891, 5.193, 6.198], [9.254, 2.169, 10.397], [6.822, 0.282, 7.928], [1.609, 0.13, 7.878], [1.978, 1.623, 10.113], [0.536, 1.276, 5.757], [8.693, 3.921, 6.862], [8.406, 7.182, 7.899], [3.611, 9.106, 11.663], [0.491, 7.145, 7.792], [8.701, 4.988, 9.862], [7.828, 1.738, 9.731], [2.058, 3.404, 5.248], [9.74, 7.282, 8.838], [9.928, 6.025, 9.822], [5.636, 10.25, 12.65], [4.563, 2.6, 8.137], [2.446, 8.08, 11.152], [2.238, 5.189, 11.423], [7.352, 5.816, 10.234], [5.439, 8.671, 7.631], [9.893, 8.474, 11.528], [3.94, 5.146, 5.11], [1.858, 6.798, 5.519], [2.532, 5.34, 9.796], [4.308, 0.776, 5.808], [6.298, 7.054, 10.509], [1.036, 8.631, 11.634], [6.03, 9.64, 8.782], [7.02, 7.79, 5.725], [8.515, 4.073, 13.728], [3.852, 1.271, 11.808], [7.302, 1.797, 8.194], [9.665, 8.522, 9.879], [4.41, 7.724, 5.364], [0.564, 7.515, 6.195], [9.505, 0.33, 16.283], [9.622, 7.086, 5.568], [4.414, 2.258, 5.059], [3.168, 2.424, 10.842], [9.651, 1.574, 11.802], [1.221, 1.483, 8.681], [6.127, 2.892, 8.234], [3.434, 6.524, 5.845], [6.186, 7.286, 12.131], [3.928, 3.719, 7.182], [5.436, 10.142, 5.451], [4.317, 1.161, 7.4], [8.194, 6.815, 6.319], [3.628, 3.622, 5.593], [8.135, 2.38, 6.91], [9.43, 7.107, 12.312], [0.884, 2.815, 6.177], [3.536, 6.479, 7.455], [10.194, 1.672, 9.152], [1.424, 10.497, 6.257], [8.848, 4.271, 8.423], [2.868, 0.084, 5.52], [5.616, 8.594, 6.014], [9.034, 3.756, 10.824], [0.703, 9.109, 5.938], [6.687, 8.513, 9.811], [2.966, 3.733, 11.764], [5.047, 10.436, 9.841], [10.112, 3.799, 6.089], [4.14, 2.806, 9.652], [3.443, 6.516, 9.072], [1.507, 2.741, 7.694], [4.911, 6.544, 9.782], [9.064, 9.588, 12.337], [4.635, 10.354, 11.394], [2.666, 7.886, 9.565], [3.331, 2.371, 15.021], [8.754, 0.783, 17.73], [10.19, 0.531, 22.411], [8.443, 9.914, 22.124], [1.275, 2.925, 18.774], [6.691, 9.592, 23.936], [8.441, 7.191, 21.932], [8.438, 1.941, 21.925], [9.943, 5.414, 13.601], [6.57, 5.844, 20.265], [0.263, 9.813, 16.35], [4.94, 8.445, 23.513], [1.242, 9.316, 18.835], [2.864, 6.679, 11.949], [1.439, 8.447, 23.517], [1.439, 4.668, 22.127], [8.027, 5.648, 18.104], [4.939, 9.915, 22.122], [8.439, 3.192, 23.511], [7.017, 2.924, 19.364], [8.44, 4.666, 22.125], [6.428, 8.322, 19.287], [8.211, 7.14, 19.497], [3.191, 1.9, 23.88], [3.194, 7.151, 23.889], [10.151, 6.714, 20.048], [6.69, 5.78, 22.416], [3.24, 0.866, 20.231], [4.616, 1.193, 14.012], [5.117, 0.88, 18.088], [4.938, 4.667, 22.125], [6.686, 7.152, 23.884], [6.689, 1.9, 23.878], [3.355, 8.423, 20.06], [4.007, 8.606, 17.022], [4.936, 7.192, 21.929], [2.402, 1.032, 17.26], [4.938, 1.941, 21.925], [10.186, 1.898, 23.884], [1.439, 9.916, 22.124], [3.189, 0.531, 22.41], [1.436, 7.194, 21.934], [10.208, 0.828, 20.198], [2.56, 4.42, 18.882], [8.441, 8.444, 23.515], [1.58, 7.568, 19.8], [3.188, 9.593, 23.937], [1.436, 1.943, 21.927], [4.938, 3.192, 23.51], [10.191, 9.591, 23.94], [10.187, 7.149, 23.893], [8.384, 1.431, 19.61], [10.189, 5.782, 22.418], [1.547, 0.812, 19.187], [1.438, 3.194, 23.513], [6.692, 0.529, 22.409], [3.188, 5.782, 22.417], [4.418, 2.353, 16.842], [1.833, 7.755, 15.718], [4.816, 5.99, 18.213], [2.986, 4.134, 16.935], [2.458, 9.588, 16.249], [5.104, 1.682, 19.846], [4.869, 7.264, 19.831], [6.689, 4.34, 23.938], [1.735, 6.236, 18.187], [8.344, 10.176, 15.31], [8.953, 6.744, 14.854], [6.781, 0.506, 20.281], [10.189, 4.339, 23.941], [6.383, 4.653, 18.47], [3.188, 4.34, 23.94], [5.543, 1.021, 15.694], [1.314, 2.993, 15.954], [6.291, 4.652, 14.401], [8.375, 1.63, 13.567], [8.653, 8.283, 17.946], [6.391, 9.471, 17.045], [4.482, 6.084, 14.62], [7.967, 8.34, 13.736], [3.09, 5.799, 20.333], [0.834, 5.064, 12.144], [4.37, 3.338, 18.962], [3.416, 9.975, 14.521], [6.042, 2.588, 13.537], [0.557, 4.855, 15.166], [10.253, 7.222, 16.719], [4.568, 8.041, 13.652], [5.878, 3.781, 16.628], [6.191, 8.379, 14.973], [3.42, 6.435, 16.478], [9.991, 1.724, 15.539]]}, "structure_after_r2SCAN": {"cell_angstrom": [10.5, 10.5, 29.0], "elements": "O Si O O O O Si O O O Si O O Si O O Si Si Si O O Si O O O Si Si O Si O O O Si O O Si Si O O Si O Si O Si O O O O Si Si O O Si O O Si O O Si O O O O O O O Si O O O Si O O O Hf O O O O O Hf O O Hf O O Hf O O O Hf O O O Hf O O O Hf O Hf O O O O O O O O O O O Hf O O Hf Hf Hf O O Hf O O Hf Hf Hf Hf Hf Hf Hf O O O Hf Hf Hf O O O O O O Hf O O Sm La La O La O Sm O O O O O O La Sm O O Sm O", "tags": "01001000101100110111010010110011010010011000100000010010000101110110111111221222111211221221211221211122211212222211212222212122211111112111121211111111111111111111", "positions_angstrom": [[7.891, 5.193, 6.198], [9.269, 2.167, 10.376], [6.822, 0.282, 7.928], [1.609, 0.13, 7.878], [1.972, 1.604, 10.115], [0.536, 1.276, 5.757], [8.693, 3.921, 6.862], [8.406, 7.182, 7.899], [3.576, 9.028, 11.601], [0.491, 7.145, 7.792], [8.722, 4.986, 9.854], [7.833, 1.74, 9.726], [2.058, 3.404, 5.248], [9.74, 7.282, 8.838], [9.955, 6.012, 9.797], [5.648, 10.06, 12.573], [4.563, 2.6, 8.137], [2.404, 8.012, 11.118], [2.268, 5.093, 11.37], [7.368, 5.814, 10.17], [5.439, 8.671, 7.631], [9.895, 8.42, 11.517], [3.94, 5.146, 5.11], [1.858, 6.798, 5.519], [2.59, 5.246, 9.755], [4.308, 0.776, 5.808], [6.306, 7.035, 10.462], [1.028, 8.602, 11.634], [6.03, 9.64, 8.782], [7.02, 7.79, 5.725], [8.608, 3.821, 13.649], [3.857, 1.169, 11.798], [7.302, 1.797, 8.194], [9.664, 8.517, 9.872], [4.41, 7.724, 5.364], [0.564, 7.515, 6.195], [9.601, 0.024, 16.21], [9.622, 7.086, 5.568], [4.414, 2.258, 5.059], [3.194, 2.346, 10.853], [9.723, 1.525, 11.736], [1.221, 1.483, 8.681], [6.127, 2.892, 8.234], [3.434, 6.524, 5.845], [6.19, 7.202, 12.075], [3.928, 3.719, 7.182], [5.436, 10.142, 5.451], [4.317, 1.161, 7.4], [8.194, 6.815, 6.319], [3.628, 3.622, 5.593], [8.135, 2.38, 6.91], [9.483, 7.011, 12.246], [0.884, 2.815, 6.177], [3.536, 6.479, 7.455], [10.186, 1.688, 9.106], [1.424, 10.497, 6.257], [8.848, 4.271, 8.423], [2.868, 0.084, 5.52], [5.616, 8.594, 6.014], [9.04, 3.75, 10.815], [0.703, 9.109, 5.938], [6.697, 8.511, 9.8], [3.026, 3.669, 11.764], [5.008, 10.4, 9.807], [10.112, 3.799, 6.089], [4.156, 2.742, 9.658], [3.444, 6.47, 9.059], [1.507, 2.741, 7.694], [4.918, 6.54, 9.741], [9.045, 9.522, 12.32], [4.619, 10.253, 11.357], [2.608, 7.803, 9.538], [3.492, 2.191, 14.935], [8.913, 0.487, 17.663], [10.422, 0.156, 22.289], [8.674, 9.54, 22.002], [1.402, 2.622, 18.763], [6.922, 9.218, 23.814], [8.673, 6.816, 21.81], [8.67, 1.566, 21.803], [9.978, 5.199, 13.512], [6.798, 5.504, 20.154], [0.372, 9.527, 16.243], [5.171, 8.07, 23.392], [1.552, 9.022, 18.626], [2.823, 6.605, 11.908], [1.671, 8.072, 23.395], [1.67, 4.294, 22.005], [8.272, 5.326, 17.993], [5.171, 9.541, 22.0], [8.671, 2.817, 23.389], [7.217, 2.614, 19.271], [8.672, 4.291, 22.003], [6.659, 7.999, 19.223], [8.44, 6.813, 19.402], [3.422, 1.525, 23.759], [3.426, 6.776, 23.767], [10.384, 6.4, 19.944], [6.921, 5.405, 22.294], [3.466, 0.542, 20.121], [4.718, 0.948, 13.982], [5.265, 0.596, 17.994], [5.169, 4.293, 22.004], [6.918, 6.777, 23.762], [6.92, 1.525, 23.757], [3.568, 8.079, 20.016], [4.124, 8.348, 17.044], [5.168, 6.818, 21.807], [2.555, 0.806, 17.186], [5.169, 1.567, 21.803], [10.418, 1.524, 23.762], [1.671, 9.542, 22.002], [3.421, 0.156, 22.288], [1.668, 6.82, 21.813], [10.414, 0.428, 20.101], [2.706, 4.096, 18.829], [8.673, 8.07, 23.393], [1.801, 7.269, 19.679], [3.42, 9.218, 23.815], [1.668, 1.569, 21.805], [5.17, 2.817, 23.389], [10.423, 9.216, 23.818], [10.419, 6.774, 23.771], [8.597, 1.128, 19.542], [10.421, 5.407, 22.297], [1.752, 0.534, 19.128], [1.67, 2.82, 23.391], [6.923, 0.154, 22.287], [3.42, 5.408, 22.296], [4.551, 2.094, 16.782], [2.031, 7.504, 15.568], [5.092, 5.706, 18.104], [3.128, 3.814, 16.895], [2.554, 9.31, 16.304], [5.326, 1.402, 19.742], [5.095, 6.943, 19.737], [6.92, 3.966, 23.817], [1.904, 5.917, 18.098], [8.398, 9.864, 15.297], [8.998, 6.475, 14.774], [6.995, 0.187, 20.151], [10.42, 3.965, 23.819], [6.62, 4.352, 18.364], [3.419, 3.966, 23.819], [5.701, 0.799, 15.616], [1.406, 2.718, 15.822], [6.365, 4.364, 14.286], [8.432, 1.343, 13.504], [8.904, 7.967, 17.889], [6.485, 9.204, 17.021], [4.548, 5.716, 14.4], [7.917, 8.115, 13.69], [3.326, 5.464, 20.215], [0.842, 4.924, 12.017], [4.541, 3.048, 18.883], [3.483, 9.811, 14.567], [6.162, 2.297, 13.409], [0.633, 4.67, 15.044], [10.408, 6.895, 16.586], [4.456, 7.826, 13.619], [6.027, 3.512, 16.544], [6.131, 8.082, 15.005], [3.617, 6.118, 16.387], [10.044, 1.407, 15.428]]}, "notes_on_the_results": {"known_limit": "Where our DFT code holds a lanthanide's 4f shell in the core, it uses pslibrary's PAW files with an added f projector. That projector was set by agreement with VASP, so a repeat in VASP isn't wholly independent. "}, "run_times": ["melt and quench of 2 cells with the learned potential PET-MAD, 64 runs (164 atoms): 2,513 to 6,662 s each on 4 vCPUs (AMD EPYC, Intel Xeon).", "r²SCAN relaxation in our DFT code, 128 runs (164 atoms): 166 to 1,082 s each on 16 vCPUs (AMD EPYC, Intel Xeon).", "HSE06 single point in our DFT code, 4 runs (164 atoms): 564 to 1,004 s each on 16 vCPUs (AMD EPYC, Intel Xeon)."]}